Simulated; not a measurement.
{"property": "core-level binding energies and their shifts (XPS)", "surface": "bare bixbyite Y₂O₃(111)", "species": "HCl (hydrogen chloride), after a reaction on the surface. It is split into Cl (bonded to the surface's Y) and H (bonded to the surface's O). Within the adsorbate 1 Cl–H bond opened.", "structure_from": "r²SCAN+rVV10 in our DFT code relaxed it, after a search with a learned potential. That search was for the whole adsorbate and met this product on the way, so other products may lie lower, and the barrier to it wasn't calculated. In that functional it lies at -3.52 eV from the clean slab and the free adsorbate.", "series": ["Core levels of the products of the adsorption of the hydrides of Si, P, S and Cl on bare bixbyite Y₂O₃(111), changing the element", "Core levels of the products of the adsorption of the hydrogen halides on bare bixbyite Y₂O₃(111), changing the halogen", "Core levels of the products of the adsorption of chlorinating gases on bare bixbyite Y₂O₃(111), changing the gas", "Core levels of the products of the adsorption of HCl on bare oxides, changing the oxide", "Core levels of the products of the adsorption of HCl on bixbyite Y₂O₃(111), changing how the surface is ended"], "slab": "The slab was cut from the bulk crystal, with 3 trilayers, of which the lowest is held. Its back is bare and relaxed. Here its cell has 72 O, 48 Y, Cl and H in all, on 1.94 nm², which makes 0.52 of the added species per nm².", "definition": "A binding energy is the energy that takes one electron out of that atom's core shell, with the other electrons relaxed and the nuclei held, as in the main line of an X-ray photoelectron spectrum (XPS). It counts from the clean face's vacuum level, with the substrate's own lines held where they are on the clean face, as spectra are aligned in practice. A measured spectrum counts from the sample's Fermi level, and so lies several eV lower, so it's the distances between the lines here, the substrate's included, that compare with one. A shift is this line less the other, so that a positive one is a higher binding energy. Its initial-state part is the change in the depth of the shell's Kohn–Sham level without a hole, and its final-state part is the rest, which is negative where the hole is better screened. Satellites, multiplets and vibrations are left out.", "method": "Plane-wave PAW DFT in VASP 6.6.1, in r²SCAN, HSE06 and PBEsol, all on that one structure, with a cutoff of 450 eV, real-space projectors, Gaussian smearing of 0.05 eV, the Γ point, and the Coulomb kernel cut off across the vacuum. The PAW files are O, Y_sv, Cl_GW and H. Each energy is the difference of two self-consistent total energies, with and without the hole (ΔSCF). The hole is spherical and has no spin, and the rest of the core is frozen. The runs have no spin. The electron leaves the slab. Our own classical correction turns the thin slab, with a hole in every cell, into a thick solid with one hole. It treats the hole as a charge in a layered dielectric (after Komsa and Pasquarello, Phys. Rev. Lett. 110, 095505, 2013), whose permittivity is the slab's own answer to a field in r²SCAN. With a hole the bands' fillings are held, with few or no empty bands, so VASP's warnings of too few bands and of their order are expected. The energy is minimised until a step gains under 3 meV, or for at most 16 steps (twice, if those still gain over 30), in PBEsol from the ground state's orbitals, and then in each other functional from the last one's. That aims at the state which grows out of the ground state, though where the hole pulls an empty level down, electrons can drift into it. Charges are Bader's, from critic2, and count the hole's own. They're only a rough guide to a shift, since a hole makes its atom's basin swell, and the border between two atoms of one element moves easily. So a species' gain of Bader electrons overstates what the hole draws from the slab, most of all where its atom is bonded to the surface. A bond here is a distance within about 0.4 Å of the sum of two covalent radii.", "scale": "The calculation gives only differences, so each functional is made to match one measured line of each element, which no shift depends on: Cl 2p3/2 at 207.39 eV in HCl gas (as given by Beach, 1985); Y 3d5/2 at 155.8 eV from the Fermi level in yttrium (as given by the X-Ray Data Booklet), with HSE06 made to match r²SCAN on YCp3 gas instead; O 1s at 539.9 eV in H2O gas (as given by Ozaki et al., 2016). ", "known_errors": "Our lab check was on OH, water and small molecules on oxides, half of them on TiO₂. r²SCAN missed 14 measured shifts between two lines of one element in one sample by 0.30 eV on average, or 11% of their mean size (HSE06 by 0.31 eV and PBEsol by 0.29 eV), and by 1.1 at most, and had the right sign in 14 of the 14 of 0.2 eV or more. It missed 4 distances between lines of unlike elements by 0.34 eV on average, or 0.16% (HSE06 by 0.26 eV and PBEsol by 0.53 eV), and by 0.5 at most. That met our own marks. It had no case like this one, with such a species on this sort of substrate, so these values' errors may be larger. A transition metal's own line in a compound is less sure: r²SCAN missed 6 measured shifts of Ti, Cr, Fe and Co between gases by 0.45 eV on average, or 18% (HSE06 by 0.30 eV). The scale of Y is set in a metallic crystal, and carries over to other materials less well. On such scales r²SCAN's binding energies of gases were off from measurements by -0.1 to +0.1 eV for Sn, -1.2 to -0.3 eV for Ti, -1.1 to -0.3 eV for Cr, +0.3 to +0.4 eV for Fe and +0.2 to +0.9 eV for Co (at most 0.3%), and no other element was tested. A distance between such a line and another element's has that error too, and shifts between like compounds should be surer. On the molecules by which we chose the PAW files, r²SCAN's shifts differed on average from those of all-electron PySCF, whose whole core relaxes, by 0.09 eV for Cl (3%; 7 molecules; 0.03 eV in the final-state part alone), 0.01 eV for Y (1%; 3 molecules; 0.03 eV in the final-state part alone) and 0.03 eV for O (2%; 8 molecules; 0.05 eV in the final-state part alone). In tests on a few insulators and semiconductors, a line moved by 0.03 eV on average and 0.16 at most with the holes twice as far apart, at the same coverage (21 holes, in PBEsol); by 0.03 eV on average and 0.10 at most with a thicker slab (9 holes, in PBEsol); by 0.01 eV on average and 0.08 at most with a finer k-mesh (15 holes, in PBEsol); by 0.03 eV on average and 0.13 at most with a cutoff of 600 eV and exact projectors (9 holes, in r²SCAN). Between our thin slabs of one compound, the distance of the substrate's own lines from each other varies by up to about 0.4 eV (0.7 in SrTiO₃). No shift of a surface species from a free molecule was checked against measurements, and such a one also has the error of the face's vacuum level. The lines are for this coverage, and include the field of the species in the other cells. In three PBEsol tests outside metals, a quarter of the coverage moved a line by 0.14 to 0.37 eV, or 14 to 27% of the species' change to the vacuum level. A line also depends on its structure: bonds 0.02 Å shorter moved one molecule's Hf 4f by 0.22 eV.", "substrate": {"about": "Its own lines are of a hole on one atom near the clean slab's middle, which is only 4 Å under its outermost atoms, moved by their initial-state shifts to the mean of that element's atoms there.", "binding_energy_eV": {"Y 3d5/2": {"r²SCAN": 160.76, "HSE06": 160.86, "PBEsol": 160.67}, "O 1s": {"r²SCAN": 533.81, "HSE06": 533.75, "PBEsol": 534.05}}, "standard_deviation_of_those_atoms'_levels_in_r²SCAN_eV": {"Y": 0.09, "O": 0.18}, "electronic_permittivity_in_the_slab's_middle_in_r²SCAN": 3.9, "change_of_the_vacuum_level_from_the_clean_face's_in_r²SCAN_eV": 0.05}, "lines": [{"line": "Cl 2p3/2", "atom": "Cl1", "which_is": "Cl, bonded to 3 Y of the surface", "atoms_like_it_with_itself": 1, "bond_lengths_ang": {"surface Y": [2.86, 2.93, 3.02]}, "height_over_the_clean_face's_outermost_heavy_atom_ang": 0.9, "binding_energy_eV": {"r²SCAN": 203.38, "HSE06": 203.36, "PBEsol": 203.41}, "shifts": [{"from": "free HCl's Cl bonded to H", "eV": {"r²SCAN": -4.01, "HSE06": -4.03, "PBEsol": -3.98}, "initial-state_part_in_r²SCAN_eV": -1.55, "final-state_part_in_r²SCAN_eV": -2.46}], "in_r²SCAN": {"bader_charge_without_and_with_the_hole_e": [-0.82, -0.01], "species'_gain_of_bader_electrons_with_the_hole": 0.19, "correction_for_the_hole's_images_already_included_eV": 1.76}}, {"line": "Y 3d5/2", "atom": "Y2", "which_is": "surface Y bonded to 5 O, and to Cl of the species", "atoms_like_it_with_itself": 3, "bond_lengths_ang": {"O": [2.18, 2.26, 2.27, 2.31, 2.36], "species Cl": [2.93]}, "height_over_the_clean_face's_outermost_heavy_atom_ang": -0.9, "binding_energy_eV": {"r²SCAN": 161.08, "HSE06": 161.19, "PBEsol": 160.97}, "shifts": [{"from": "the substrate's own line", "eV": {"r²SCAN": 0.33, "HSE06": 0.33, "PBEsol": 0.3}, "initial-state_part_in_r²SCAN_eV": 0.24, "final-state_part_in_r²SCAN_eV": 0.09}], "in_r²SCAN": {"bader_charge_without_and_with_the_hole_e": [2.21, 2.52], "range_of_the_like_atoms'_initial-state_shifts_from_this_one_eV": [-0.04, 0.13], "correction_for_the_hole's_images_already_included_eV": 1.6}}, {"line": "O 1s", "atom": "O3", "which_is": "surface O bonded to H and 3 Y", "atoms_like_it_with_itself": 1, "bond_lengths_ang": {"H": [0.96], "Y": [2.39, 2.39, 2.42]}, "height_over_the_clean_face's_outermost_heavy_atom_ang": 0.2, "binding_energy_eV": {"r²SCAN": 536.46, "HSE06": 536.42, "PBEsol": 536.5}, "shifts": [{"from": "the substrate's own line", "eV": {"r²SCAN": 2.65, "HSE06": 2.67, "PBEsol": 2.45}, "initial-state_part_in_r²SCAN_eV": 1.26, "final-state_part_in_r²SCAN_eV": 1.39}], "in_r²SCAN": {"bader_charge_without_and_with_the_hole_e": [-1.42, -0.85], "correction_for_the_hole's_images_already_included_eV": 1.71}}], "agreement_of_the_functionals": {"shifts_whose_sign_they_agree_on": 3, "shifts_whose_sign_they_disagree_on": 0, "their_mean_span": "0.10 eV, or 4% of the shifts' mean size"}, "clean_face's_top_atoms'_binding_energies_in_r²SCAN_eV": ["O bonded to 3 Y, 0.3 Å deep: 533.09", "Y bonded to 6 O, 1.0 Å deep: 160.40", "Y bonded to 5 O, 0.8 Å deep: 160.79", "O bonded to 4 Y, 1.6 Å deep: 533.54"], "structure": {"about": "In Å, with z along the outward normal. The atoms with lines are numbered, and the rest of the species and the slab's nearest atoms follow.", "cell_ang": [[14.966, 0.0, 0.0], [-7.483, 12.961, 0.0], [0.0, 0.0, 20.0]], "atoms": ["Cl1 0.00 0.00 0.00", "Y2 -2.00 1.12 -1.82", "O3 3.70 0.06 -0.68", "H 3.74 -0.09 0.27", "O -3.96 0.29 -1.36", "O -2.19 3.32 -1.35", "O -2.33 1.18 -4.07", "O 0.01 1.92 -2.61", "O -1.75 -1.16 -2.39", "Y 3.60 -1.92 -2.02", "Y 5.53 1.18 -1.74", "Y 1.90 1.32 -1.69", "O 1.72 -0.69 -2.69", "O 3.67 1.99 -2.89", "Y 0.18 -2.21 -2.04", "O 5.49 -0.84 -2.96", "Y -3.88 -1.76 -2.16", "Y -0.40 2.30 -4.72", "Y -1.71 -0.91 -4.70", "Y -0.15 4.14 -1.71", "O 7.25 0.08 -0.91", "O 5.24 -3.14 -1.21"]}, "run_times": ["the ground state of a slab in VASP, in PBEsol and then r²SCAN and then HSE06, with its answer to a field (122 atoms): 4,552 s on 16 vCPUs (AMD EPYC).", "a core hole of a slab in VASP, in PBEsol and then r²SCAN and then HSE06, 3 runs (122 atoms): 2,608 to 3,370 s each on 16 vCPUs (AMD EPYC)."]}